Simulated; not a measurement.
{"formula": "MgV2O6", "space_group": "C2/c", "property": "Seebeck coefficient against doping and temperature", "of": {"carriers": "holes"}, "method": {"name": "Boltzmann equation at a constant relaxation time, on r²SCAN's bands with spin–orbit coupling", "program": "The DFT code and BoltzTraP2 26.3.1", "known_error": "In our only tests with gaps over 1 eV in r²SCAN, on three oxides and TiCoSb, whose gaps reach 2.2 eV, it fell short of all 14 measured coefficients, typically by a third."}, "notes": ["BoltzTraP2 interpolated the bands from 149 k-points that symmetry leaves distinct, and misses further points near the edges by about 2 meV.", "Each mass is that of one parabolic band with as many holes and the same conductivity or Seebeck coefficient.", "The values without an axis are for grains of all orientations side by side. In so low a symmetry the axes are the conductivity's principal ones, which are found anew at each doping and temperature.", "While one sign of carrier conducts, the coefficient depends on how the relaxation time changes with energy, and not on its length. The second set of values has scattering in proportion to the density of states, which in doped crystals missed measurements by more, nearly always falling short, and sometimes had the wrong sign.", "Doping only moves the Fermi level in the static crystal's bands, which is crude at 10²¹ per cm³. Phonon drag and polarons are left out, and whether the crystal can be so doped or so heated isn't calculated.", "The remaining notes are on the crystal's structure and ground state.", "In our tests on thirteen oxides of pentavalent V, the gap in r²SCAN was from 13% narrower than the measured one to 30% wider, and more often wider."], "caution": "Some of these results are doubtful; see the notes after them.", "structure": {"cell": {"a": 10.004, "b": 8.972, "c": 5.789, "beta": 110.86}, "sites": [["Mg", "4e", 0, 0.0859, 0.25], ["V", "8f", 0.2037, 0.4102, 0.2461], ["O", "8f", 0.117, 0.0781, 0.6381], ["O", "8f", 0.1387, 0.4915, 0.9492], ["O", "8f", 0.1484, 0.2371, 0.2272]], "relaxed_in": "r²SCAN", "starting_structure": "a guess, made by putting other elements into another crystal's structure, and relaxing or resizing it with learned potentials"}, "values": {"net_doping_per_cm3": [1e+18, 1e+19, 1e+20, 1e+21], "seebeck_coefficient_microvolt_per_K": {"300 K": [670, 472, 277, 105], "600 K": [762, 563, 366, 178], "900 K": [818, 619, 422, 228]}, "seebeck_coefficient_with_scattering_by_density_of_states_microvolt_per_K": {"300 K": [612, 414, 220, 45], "600 K": [698, 499, 302, 110], "900 K": [754, 556, 358, 163]}, "seebeck_coefficient_by_axis_microvolt_per_K": {"best conducting": {"300 K": [667, 469, 273, 96], "600 K": [752, 554, 356, 166], "900 K": [803, 605, 407, 213]}, "second": {"300 K": [672, 474, 279, 110], "600 K": [762, 564, 366, 177], "900 K": [812, 613, 415, 220]}, "third": {"300 K": [692, 494, 300, 145], "600 K": [829, 632, 435, 252], "900 K": [913, 716, 518, 326]}}, "conductivity_over_relaxation_time_1e18_per_ohm_m_s": {"300 K": [0.0096, 0.096, 0.94, 7.9], "600 K": [0.0062, 0.062, 0.61, 5.2], "900 K": [0.004, 0.04, 0.4, 3.6]}, "conductivity_over_relaxation_time_by_axis_1e18_per_ohm_m_s": {"best conducting": {"300 K": [0.015, 0.15, 1.4, 12], "600 K": [0.009, 0.09, 0.88, 7.3], "900 K": [0.0055, 0.055, 0.55, 4.8]}, "second": {"300 K": [0.013, 0.13, 1.3, 11], "600 K": [0.0084, 0.083, 0.82, 7.1], "900 K": [0.0054, 0.054, 0.53, 4.8]}, "third": {"300 K": [0.0013, 0.013, 0.13, 1.3], "600 K": [0.0012, 0.012, 0.12, 1.2], "900 K": [0.0012, 0.012, 0.12, 1.2]}}, "fermi_level_below_the_valence_band_top_eV": {"300 K": [-0.14, -0.08, -0.02, 0.07], "600 K": [-0.35, -0.23, -0.11, 0.02], "900 K": [-0.59, -0.41, -0.23, -0.04]}, "conductivity_mass_in_electron_masses": {"300 K": [2.9, 2.9, 3.0, 3.6], "600 K": [4.6, 4.6, 4.6, 5.4], "900 K": [7.0, 7.0, 7.1, 7.8]}, "seebeck_mass_in_electron_masses": {"300 K": [3.9, 3.9, 3.9, 3.8], "600 K": [4.0, 4.0, 4.0, 3.9], "900 K": [4.1, 4.1, 4.1, 4.1]}, "highest_power_factor_over_relaxation_time_1e10_W_per_m_K2_s": {"300 K": 10, "600 K": 16, "900 K": 19}, "doping_at_that_power_factor_per_cm3": {"300 K": 4e+20, "600 K": 1e+21, "900 K": 1e+21}, "seebeck_coefficient_at_that_power_factor_microvolt_per_K": {"300 K": 159, "600 K": 181, "900 K": 228}, "gap_of_these_bands_eV": 3.24}, "ground_state": {"method": "r²SCAN", "program": "dft", "energy_above_hull_meV_per_atom": 0, "magnetic_order": "none"}, "notes_on_the_results": {"notes": ["The bands have a gap of 3.24 eV, against a gap of 3.24 eV without spin–orbit coupling.", "Within 0.3 eV of their top, the valence bands have maxima at Γ (one valley), at Γ (one valley, 0.12 eV lower), at a point near k = (0.67, 0, −0.57) (2 valleys, 0.21 eV lower), at the zone-boundary point k = (1, 0, 0) (one valley, 0.23 eV lower) and further off at other points. Here k is in the reciprocal axes of the conventional cell. Valleys with a barrier of under 15 meV between them count as one.", "The highest power factor is sought among the dopings of 10¹⁷ to 10²¹ per cm³ that give the coefficient the carriers' own sign, and leave the Fermi level within 0.5 eV of the gap. At 900 K it is still rising at one of those limits."]}, "run_times": {"this_property": ["r²SCAN+SOC single point with band energies, 3 runs (18 atoms, 36 k-points): from 11 s (bands at 5 k-points) to 42 s (bands at 129 k-points) on 16 vCPUs (AMD EPYC), summing to 74 s.", "BoltzTraP2, band interpolation and Boltzmann transport (18 atoms, 18 bands, 149 irreducible k-points): 9 s on 4 vCPUs (AMD EPYC).", "BoltzTraP2, band interpolation and search for valleys (18 atoms, 18 bands, 149 irreducible k-points): 3 s on 4 vCPUs (AMD EPYC).", "Together these used 21 vCPU-minutes."]}}